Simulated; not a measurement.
{"material": "amorphous In₀.₇Ti₀.₃O₁N₀.₄₃ on 4H-SiC", "family": "amorphous insulators on GaN and silicon carbide", "design": {"channel": "4H-SiC", "host": "In", "guest": "Ti", "share": 0.3, "nitrogen": 0.3}, "what": "one periodic stack of amorphous In₀.₇Ti₀.₃O₁N₀.₄₃ and 4H-SiC(0001), with two interfaces", "formula": "In33Ti14C120H24N23O55Si120", "method": "Quenched from the melt with the learned potential PET-MAD, and partly relaxed in r²SCAN with the channel's inner planes held. The barriers use this stack's line-up, HSE06 edges for the channel, and dielectric-dependent PBE0 edges for the vibrating glass. The channel is two mirrored halves, whose backs are capped with hydrogen and face each other across a gap.", "check_against_measurements": {"summary": "Barriers for holes were compared with 18 photoemission values from three groups, mostly of simple oxides on GaN. A change of insulator within one group's values was 0.63 eV off, against 1.03 eV for predicting no change, but among the metal oxides alone it was hardly better than predicting no change. Barriers for electrons failed the same check (1.6 eV off, no better than no change), and oxynitrides, the interface's own dipole and the other properties are unchecked.", "properties": {"barrier for holes": {"bar": "missed, with an error in a change of 0.63 eV, where 0.5 was allowed and predicting no change gives 1.03", "least_change_taken_as_resolved": "0.65 eV"}}, "failed": {"barrier for electrons": "an error in a change of 1.63 eV, against a bar of 0.50 and 1.60 for predicting no change"}}, "caveats": ["By our own rule, a cell is partly crystallised if its cations' strongest Bragg peak is over half a perfect crystal's. Glassy ones have 0.15 to 0.4 of it, and some lie between.", "The hybrid's gaps of these glasses can miss those of real films by about 2 eV either way. Silica's is 9.9 eV against a measured 8.9 (Afanas'ev and Stesmans, 2000), and MgO's barriers on GaN are 2.3 eV for holes and 0.1 for electrons, against a measured 1.2 and 2.8 (Supardan and colleagues, 2019)."], "caution": "Some of these results are doubtful; see the notes after them.", "quench_ps": 13.8, "partly_crystallised": false, "strongest_bragg_peak_of_the_cations": 0.317, "barriers_ev": {"electrons": -1.705, "holes": 1.013}, "r2scan_gap_at_one_k_point_ev": 0.655, "largest_force_left_ev_angstrom": 0.148, "structure_from_learned_potential": {"lattice_angstrom": [[9.228, 5.328, 0.0], [-9.228, 5.328, 0.0], [0.0, 0.0, 46.704]], "sites_fractional": [["Si", 0.998, 0.5041, 0.5871], ["Si", 0.1663, 0.8391, 0.5864], ["Si", 1.0, 0.0059, 0.5874], ["Si", 0.1678, 0.3368, 0.5876], ["Si", 0.3323, 0.6666, 0.5877], ["Si", 0.3333, 0.1715, 0.5865], ["Si", 0.5019, 0.5048, 0.5855], ["Si", 0.666, 0.8409, 0.5863], ["Si", 0.5004, 0.0048, 0.5855], ["Si", 0.6662, 0.3346, 0.5867], ["Si", 0.8336, 0.6723, 0.586], ["Si", 0.8341, 0.1714, 0.5871], ["C", 0.1651, 0.6698, 0.5738], ["C", 0.3329, 0.0041, 0.5728], ["C", 0.1668, 0.1709, 0.5732], ["C", 0.333, 0.5013, 0.5731], ["C", 0.4975, 0.836, 0.5731], ["C", 0.5014, 0.3364, 0.573], ["C", 0.6676, 0.6727, 0.5729], ["C", 0.8344, 0.0057, 0.5732], ["C", 0.6682, 0.1703, 0.5728], ["C", 0.8318, 0.5028, 0.5735], ["C", 0.9999, 0.8383, 0.5732], ["C", 0.0013, 0.3384, 0.5739], ["Si", 0.1663, 0.667, 0.5333], ["Si", 0.3329, 0.0005, 0.5327], ["Si", 0.1666, 0.1675, 0.5331], ["Si", 0.3329, 0.4999, 0.533], ["Si", 0.4992, 0.8335, 0.533], ["Si", 0.5001, 0.3336, 0.5328], ["Si", 0.6669, 0.6679, 0.5327], ["Si", 0.8337, 0.0012, 0.533], ["Si", 0.6671, 0.1672, 0.5327], ["Si", 0.833, 0.5003, 0.533], ["Si", 0.0, 0.8344, 0.5329], ["Si", 0.0005, 0.3343, 0.5333], ["C", 0.1667, 0.5, 0.5195], ["C", 0.3333, 0.8333, 0.5195], ["C", 0.1667, 1.0, 0.5195], ["C", 0.3333, 0.3333, 0.5195], ["C", 0.5, 0.6667, 0.5195], ["C", 0.5, 0.1667, 0.5195], ["C", 0.6667, 0.5, 0.5195], ["C", 0.8333, 0.8333, 0.5195], ["C", 0.6667, 1.0, 0.5195], ["C", 0.8333, 0.3333, 0.5195], ["C", 0.0, 0.6667, 0.5195], ["C", 0.0, 0.1667, 0.5195], ["Si", 0.1667, 0.5, 0.4789], ["Si", 0.3333, 0.8333, 0.4789], ["Si", 0.1667, 1.0, 0.4789], ["Si", 0.3333, 0.3333, 0.4789], ["Si", 0.5, 0.6667, 0.4789], ["Si", 0.5, 0.1667, 0.4789], ["Si", 0.6667, 0.5, 0.4789], ["Si", 0.8333, 0.8333, 0.4789], ["Si", 0.6667, 1.0, 0.4789], ["Si", 0.8333, 0.3333, 0.4789], ["Si", 0.0, 0.6667, 0.4789], ["Si", 0.0, 0.1667, 0.4789], ["C", 0.1667, 0.6667, 0.4654], ["C", 0.3333, 0.0, 0.4654], ["C", 0.1667, 0.1667, 0.4654], ["C", 0.3333, 0.5, 0.4654], ["C", 0.5, 0.8333, 0.4654], ["C", 0.5, 0.3333, 0.4654], ["C", 0.6667, 0.6667, 0.4654], ["C", 0.8333, 0.0, 0.4654], ["C", 0.6667, 0.1667, 0.4654], ["C", 0.8333, 0.5, 0.4654], ["C", 0.0, 0.8333, 0.4654], ["C", 0.0, 0.3333, 0.4654], ["Si", 0.1667, 0.6667, 0.425], ["Si", 0.3333, 0.0, 0.425], ["Si", 0.1667, 0.1667, 0.425], ["Si", 0.3333, 0.5, 0.425], ["Si", 0.5, 0.8333, 0.425], ["Si", 0.5, 0.3333, 0.425], ["Si", 0.6667, 0.6667, 0.425], ["Si", 0.8333, 0.0, 0.425], ["Si", 0.6667, 0.1667, 0.425], ["Si", 0.8333, 0.5, 0.425], ["Si", 0.0, 0.8333, 0.425], ["Si", 0.0, 0.3333, 0.425], ["C", 1.0, 0.5, 0.4117], ["C", 0.1667, 0.8333, 0.4117], ["C", 0.0, 0.0, 0.4117], ["C", 0.1667, 0.3333, 0.4117], ["C", 0.3333, 0.6667, 0.4117], ["C", 0.3333, 0.1667, 0.4117], ["C", 0.5, 0.5, 0.4117], ["C", 0.6667, 0.8333, 0.4117], ["C", 0.5, 1.0, 0.4117], ["C", 0.6667, 0.3333, 0.4117], ["C", 0.8333, 0.6667, 0.4117], ["C", 0.8333, 0.1667, 0.4117], ["Si", 1.0, 0.5, 0.3711], ["Si", 0.1667, 0.8333, 0.3711], ["Si", 0.0, 0.0, 0.3711], ["Si", 0.1667, 0.3333, 0.3711], ["Si", 0.3333, 0.6667, 0.3711], ["Si", 0.3333, 0.1667, 0.3711], ["Si", 0.5, 0.5, 0.3711], ["Si", 0.6667, 0.8333, 0.3711], ["Si", 0.5, 1.0, 0.3711], ["Si", 0.6667, 0.3333, 0.3711], ["Si", 0.8333, 0.6667, 0.3711], ["Si", 0.8333, 0.1667, 0.3711], ["C", 0.1667, 0.6667, 0.3576], ["C", 0.3333, 0.0, 0.3576], ["C", 0.1667, 0.1667, 0.3576], ["C", 0.3333, 0.5, 0.3576], ["C", 0.5, 0.8333, 0.3576], ["C", 0.5, 0.3333, 0.3576], ["C", 0.6667, 0.6667, 0.3576], ["C", 0.8333, 0.0, 0.3576], ["C", 0.6667, 0.1667, 0.3576], ["C", 0.8333, 0.5, 0.3576], ["C", 0.0, 0.8333, 0.3576], ["C", 0.0, 0.3333, 0.3576], ["H", 0.1667, 0.6667, 0.3347], ["H", 0.3333, 0.0, 0.3347], ["H", 0.1667, 0.1667, 0.3347], ["H", 0.3333, 0.5, 0.3347], ["H", 0.5, 0.8333, 0.3347], ["H", 0.5, 0.3333, 0.3347], ["H", 0.6667, 0.6667, 0.3347], ["H", 0.8333, 0.0, 0.3347], ["H", 0.6667, 0.1667, 0.3347], ["H", 0.8333, 0.5, 0.3347], ["H", 0.0, 0.8333, 0.3347], ["H", 0.0, 0.3333, 0.3347], ["Si", 0.9976, 0.4998, 0.9994], ["Si", 0.1648, 0.8304, 0.9985], ["Si", 0.9955, 0.0001, 0.0009], ["Si", 0.1605, 0.3282, 0.9994], ["Si", 0.33, 0.6601, 0.9998], ["Si", 0.3351, 0.1672, 0.999], ["Si", 0.5036, 0.5047, 0.9997], ["Si", 0.6668, 0.8345, 0.0004], ["Si", 0.4971, 0.994, 0.998], ["Si", 0.6696, 0.3373, 0.9994], ["Si", 0.8306, 0.6656, 0.0012], ["Si", 0.8285, 0.1674, 0.0014], ["C", 0.165, 0.6653, 0.0131], ["C", 0.3313, 0.9982, 0.0125], ["C", 0.1658, 0.1649, 0.0131], ["C", 0.3307, 0.4948, 0.0129], ["C", 0.4966, 0.8291, 0.0131], ["C", 0.5004, 0.3346, 0.013], ["C", 0.6667, 0.6681, 0.0143], ["C", 0.8323, 0.0023, 0.0144], ["C", 0.6617, 0.1656, 0.013], ["C", 0.8339, 0.5008, 0.014], ["C", 0.9989, 0.8338, 0.0128], ["C", 0.9978, 0.3338, 0.0135], ["Si", 0.1665, 0.6668, 0.0535], ["Si", 0.333, 0.9996, 0.0531], ["Si", 0.1669, 0.1665, 0.0536], ["Si", 0.3329, 0.4989, 0.0535], ["Si", 0.499, 0.8326, 0.0535], ["Si", 0.5, 0.3333, 0.0535], ["Si", 0.6663, 0.6667, 0.0542], ["Si", 0.8333, 0.0005, 0.0543], ["Si", 0.6651, 0.1663, 0.0535], ["Si", 0.8335, 0.4999, 0.054], ["Si", 0.0003, 0.8336, 0.0536], ["Si", 0.9999, 0.3339, 0.0538], ["C", 0.1667, 0.5, 0.0673], ["C", 0.3333, 0.8333, 0.0673], ["C", 0.1667, 1.0, 0.0673], ["C", 0.3333, 0.3333, 0.0673], ["C", 0.5, 0.6667, 0.0673], ["C", 0.5, 0.1667, 0.0673], ["C", 0.6667, 0.5, 0.0673], ["C", 0.8333, 0.8333, 0.0673], ["C", 0.6667, 1.0, 0.0673], ["C", 0.8333, 0.3333, 0.0673], ["C", 0.0, 0.6667, 0.0673], ["C", 0.0, 0.1667, 0.0673], ["Si", 0.1667, 0.5, 0.1078], ["Si", 0.3333, 0.8333, 0.1078], ["Si", 0.1667, 1.0, 0.1078], ["Si", 0.3333, 0.3333, 0.1078], ["Si", 0.5, 0.6667, 0.1078], ["Si", 0.5, 0.1667, 0.1078], ["Si", 0.6667, 0.5, 0.1078], ["Si", 0.8333, 0.8333, 0.1078], ["Si", 0.6667, 1.0, 0.1078], ["Si", 0.8333, 0.3333, 0.1078], ["Si", 0.0, 0.6667, 0.1078], ["Si", 0.0, 0.1667, 0.1078], ["C", 0.1667, 0.6667, 0.1213], ["C", 0.3333, 0.0, 0.1213], ["C", 0.1667, 0.1667, 0.1213], ["C", 0.3333, 0.5, 0.1213], ["C", 0.5, 0.8333, 0.1213], ["C", 0.5, 0.3333, 0.1213], ["C", 0.6667, 0.6667, 0.1213], ["C", 0.8333, 0.0, 0.1213], ["C", 0.6667, 0.1667, 0.1213], ["C", 0.8333, 0.5, 0.1213], ["C", 0.0, 0.8333, 0.1213], ["C", 0.0, 0.3333, 0.1213], ["Si", 0.1667, 0.6667, 0.1617], ["Si", 0.3333, 0.0, 0.1617], ["Si", 0.1667, 0.1667, 0.1617], ["Si", 0.3333, 0.5, 0.1617], ["Si", 0.5, 0.8333, 0.1617], ["Si", 0.5, 0.3333, 0.1617], ["Si", 0.6667, 0.6667, 0.1617], ["Si", 0.8333, 0.0, 0.1617], ["Si", 0.6667, 0.1667, 0.1617], ["Si", 0.8333, 0.5, 0.1617], ["Si", 0.0, 0.8333, 0.1617], ["Si", 0.0, 0.3333, 0.1617], ["C", 1.0, 0.5, 0.1751], ["C", 0.1667, 0.8333, 0.1751], ["C", 0.0, 0.0, 0.1751], ["C", 0.1667, 0.3333, 0.1751], ["C", 0.3333, 0.6667, 0.1751], ["C", 0.3333, 0.1667, 0.1751], ["C", 0.5, 0.5, 0.1751], ["C", 0.6667, 0.8333, 0.1751], ["C", 0.5, 1.0, 0.1751], ["C", 0.6667, 0.3333, 0.1751], ["C", 0.8333, 0.6667, 0.1751], ["C", 0.8333, 0.1667, 0.1751], ["Si", 1.0, 0.5, 0.2156], ["Si", 0.1667, 0.8333, 0.2156], ["Si", 0.0, 0.0, 0.2156], ["Si", 0.1667, 0.3333, 0.2156], ["Si", 0.3333, 0.6667, 0.2156], ["Si", 0.3333, 0.1667, 0.2156], ["Si", 0.5, 0.5, 0.2156], ["Si", 0.6667, 0.8333, 0.2156], ["Si", 0.5, 1.0, 0.2156], ["Si", 0.6667, 0.3333, 0.2156], ["Si", 0.8333, 0.6667, 0.2156], ["Si", 0.8333, 0.1667, 0.2156], ["C", 0.1667, 0.6667, 0.2291], ["C", 0.3333, 0.0, 0.2291], ["C", 0.1667, 0.1667, 0.2291], ["C", 0.3333, 0.5, 0.2291], ["C", 0.5, 0.8333, 0.2291], ["C", 0.5, 0.3333, 0.2291], ["C", 0.6667, 0.6667, 0.2291], ["C", 0.8333, 0.0, 0.2291], ["C", 0.6667, 0.1667, 0.2291], ["C", 0.8333, 0.5, 0.2291], ["C", 0.0, 0.8333, 0.2291], ["C", 0.0, 0.3333, 0.2291], ["H", 0.1667, 0.6667, 0.2521], ["H", 0.3333, 0.0, 0.2521], ["H", 0.1667, 0.1667, 0.2521], ["H", 0.3333, 0.5, 0.2521], ["H", 0.5, 0.8333, 0.2521], ["H", 0.5, 0.3333, 0.2521], ["H", 0.6667, 0.6667, 0.2521], ["H", 0.8333, 0.0, 0.2521], ["H", 0.6667, 0.1667, 0.2521], ["H", 0.8333, 0.5, 0.2521], ["H", 0.0, 0.8333, 0.2521], ["H", 0.0, 0.3333, 0.2521], ["O", 0.1685, 0.3371, 0.623], ["O", 0.1924, 0.7698, 0.745], ["O", 0.1613, 0.976, 0.7223], ["O", 0.0907, 0.5229, 0.7816], ["N", 0.1843, 0.4484, 0.8521], ["In", 0.364, 0.8324, 0.6458], ["O", 0.167, 0.6917, 0.6729], ["O", 0.8403, 0.1827, 0.6221], ["O", 0.6148, 0.6416, 0.7299], ["O", 0.0173, 0.2647, 0.9124], ["O", 0.5971, 0.3664, 0.8566], ["In", 0.9806, 0.6591, 0.9365], ["N", 0.3399, 0.1773, 0.6233], ["O", 0.5208, 0.5994, 0.8544], ["In", 0.439, 0.2159, 0.7144], ["O", 0.2772, 0.2908, 0.7899], ["Ti", 0.4902, 0.1682, 0.6463], ["In", 0.1012, 0.8854, 0.8656], ["In", 0.6807, 0.771, 0.9284], ["O", 0.5433, 0.1204, 0.8973], ["In", 0.1603, 0.508, 0.6505], ["O", 0.9652, 0.3221, 0.667], ["O", 0.5055, 0.343, 0.9135], ["O", 0.4967, 0.1201, 0.7984], ["N", 0.6189, 0.4835, 0.7876], ["O", 0.9943, 0.5007, 0.9641], ["O", 0.3187, 0.639, 0.9649], ["O", 0.165, 0.8493, 0.6216], ["In", 0.715, 0.5941, 0.8682], ["Ti", 0.9536, 0.1374, 0.6508], ["O", 0.83, 0.1738, 0.9658], ["N", 0.8946, 0.7396, 0.845], ["Ti", 0.9454, 0.1416, 0.944], ["In", 0.6439, 0.9965, 0.8855], ["O", 0.3132, 0.2812, 0.8687], ["Ti", 0.9595, 0.944, 0.6955], ["In", 0.6553, 0.021, 0.6968], ["O", 0.3502, 0.0807, 0.8508], ["O", 0.3167, 0.3002, 0.7301], ["In", 0.0932, 0.1555, 0.7649], ["O", 0.0724, 0.8834, 0.6724], ["O", 0.5164, 0.5132, 0.6202], ["N", 0.1578, 0.6604, 0.912], ["In", 0.6504, 0.333, 0.8124], ["Ti", 0.0387, 0.8322, 0.7499], ["O", 0.8216, 0.6567, 0.9661], ["O", 0.8912, 0.6623, 0.7255], ["O", 0.1155, 0.0094, 0.9011], ["O", 0.3537, 0.0053, 0.6667], ["Ti", 0.658, 0.494, 0.9431], ["In", 0.2692, 0.191, 0.8265], ["In", 0.4447, 0.457, 0.7642], ["In", 0.34, 0.3553, 0.9424], ["In", 0.2072, 0.6425, 0.8699], ["O", 0.9462, 0.694, 0.7797], ["In", 0.5953, 0.082, 0.7637], ["N", 0.3417, 0.1736, 0.9614], ["O", 0.8267, 0.9916, 0.914], ["O", 0.665, 0.3196, 0.6221], ["In", 0.2697, 0.868, 0.7046], ["O", 0.4587, 0.8251, 0.6877], ["N", 0.6854, 0.3579, 0.9627], ["In", 0.3848, 0.932, 0.8238], ["N", 0.8346, 0.0137, 0.6785], ["N", 0.1591, 0.8209, 0.9611], ["In", 0.4448, 0.6334, 0.7045], ["N", 0.3303, 0.6552, 0.6235], ["O", 0.0778, 0.9707, 0.7819], ["N", 0.7735, 0.6387, 0.9119], ["In", 0.7098, 0.8201, 0.7563], ["In", 0.5342, 0.1696, 0.9424], ["In", 0.5391, 0.752, 0.8219], ["O", 0.6673, 0.854, 0.6208], ["O", 0.3212, 0.4849, 0.9099], ["In", 0.997, 0.1054, 0.8828], ["O", 0.6851, 0.8526, 0.9667], ["Ti", 0.3415, 0.464, 0.8718], ["O", 0.818, 0.7612, 0.6804], ["O", 0.6585, 0.9652, 0.7387], ["N", 0.2694, 0.459, 0.6829], ["In", 0.3582, 0.8094, 0.9377], ["O", 0.5031, 0.878, 0.852], ["N", 0.4007, 0.7904, 0.7925], ["O", 0.5005, 0.0179, 0.6204], ["O", 0.9894, 0.0071, 0.9647], ["O", 0.4679, 0.2831, 0.6726], ["N", 0.7775, 0.2984, 0.7632], ["Ti", 0.2625, 0.6697, 0.7672], ["Ti", 0.7282, 0.575, 0.7008], ["Ti", 0.47, 0.2318, 0.8798], ["N", 0.0382, 0.2734, 0.7356], ["In", 0.7778, 0.4972, 0.7586], ["O", 0.3488, 0.581, 0.747], ["In", 0.3668, 0.3829, 0.6512], ["O", 0.4754, 0.0525, 0.7238], ["N", 0.7238, 0.8789, 0.7979], ["In", 0.1407, 0.4767, 0.9359], ["Ti", 0.1635, 0.0359, 0.6464], ["O", 0.5614, 0.5624, 0.6765], ["N", 0.1198, 0.1472, 0.6753], ["O", 0.8328, 0.1129, 0.8599], ["O", 0.9707, 0.2133, 0.7959], ["In", 0.963, 0.3059, 0.8366], ["In", 0.9898, 0.6874, 0.651], ["O", 0.6625, 0.1853, 0.6697], ["Ti", 0.1668, 0.2945, 0.706], ["N", 0.5243, 0.5237, 0.9628], ["In", 0.9033, 0.8874, 0.8146], ["N", 0.138, 0.3087, 0.9623], ["O", 0.0622, 0.0514, 0.8428], ["Ti", 0.8138, 0.3392, 0.6523], ["O", 0.8172, 0.4974, 0.671], ["N", 0.8547, 0.4151, 0.8299], ["O", 0.5218, 0.8079, 0.9096], ["N", 0.501, 0.9862, 0.9619], ["N", 0.0104, 0.0213, 0.6241], ["O", 0.6353, 0.4051, 0.7209], ["In", 0.1614, 0.9981, 0.9436], ["O", 0.9143, 0.9173, 0.7355], ["In", 0.678, 0.7051, 0.6444], ["In", 0.9853, 0.6274, 0.8192], ["Ti", 0.9641, 0.3341, 0.7681], ["O", 0.8338, 0.6763, 0.6211], ["O", 0.983, 0.5032, 0.6229], ["N", 0.1808, 0.7747, 0.8408]]}, "structure_after_r2scan": {"lattice_angstrom": [[9.228, 5.328, 0.0], [-9.228, 5.328, 0.0], [0.0, 0.0, 46.704]], "sites_fractional": [["Si", 0.9999, 0.5007, 0.5874], ["Si", 0.168, 0.836, 0.5865], ["Si", 0.0017, 0.0017, 0.5871], ["Si", 0.169, 0.333, 0.5875], ["Si", 0.3334, 0.662, 0.5877], ["Si", 0.3353, 0.1678, 0.5866], ["Si", 0.5038, 0.502, 0.5857], ["Si", 0.6664, 0.8365, 0.5869], ["Si", 0.5018, 0.0012, 0.5849], ["Si", 0.6678, 0.3313, 0.5865], ["Si", 0.8363, 0.6685, 0.5862], ["Si", 0.8354, 0.1681, 0.5867], ["C", 0.1667, 0.6671, 0.5742], ["C", 0.3343, 0.001, 0.5729], ["C", 0.1683, 0.1676, 0.5734], ["C", 0.3344, 0.4977, 0.5732], ["C", 0.4988, 0.8325, 0.5733], ["C", 0.5027, 0.3338, 0.5733], ["C", 0.6697, 0.67, 0.5733], ["C", 0.8349, 0.0018, 0.5737], ["C", 0.6694, 0.1672, 0.5727], ["C", 0.8336, 0.4996, 0.5738], ["C", 0.0015, 0.8349, 0.5732], ["C", 0.0026, 0.3354, 0.574], ["Si", 0.1665, 0.6666, 0.5333], ["Si", 0.333, 1.0, 0.5326], ["Si", 0.167, 0.167, 0.533], ["Si", 0.3331, 0.4992, 0.533], ["Si", 0.4994, 0.8328, 0.533], ["Si", 0.5003, 0.3331, 0.5328], ["Si", 0.6673, 0.6675, 0.5329], ["Si", 0.8337, 0.0003, 0.5331], ["Si", 0.6674, 0.1668, 0.5326], ["Si", 0.8333, 0.4997, 0.533], ["Si", 0.0002, 0.8338, 0.5328], ["Si", 0.0008, 0.3339, 0.5332], ["C", 0.1667, 0.5, 0.5195], ["C", 0.3333, 0.8333, 0.5195], ["C", 0.1667, 1.0, 0.5195], ["C", 0.3333, 0.3333, 0.5195], ["C", 0.5, 0.6667, 0.5195], ["C", 0.5, 0.1667, 0.5195], ["C", 0.6667, 0.5, 0.5195], ["C", 0.8333, 0.8333, 0.5195], ["C", 0.6667, 1.0, 0.5195], ["C", 0.8333, 0.3333, 0.5195], ["C", 0.0, 0.6667, 0.5195], ["C", 0.0, 0.1667, 0.5195], ["Si", 0.1667, 0.5, 0.4789], ["Si", 0.3333, 0.8333, 0.4789], ["Si", 0.1667, 1.0, 0.4789], ["Si", 0.3333, 0.3333, 0.4789], ["Si", 0.5, 0.6667, 0.4789], ["Si", 0.5, 0.1667, 0.4789], ["Si", 0.6667, 0.5, 0.4789], ["Si", 0.8333, 0.8333, 0.4789], ["Si", 0.6667, 1.0, 0.4789], ["Si", 0.8333, 0.3333, 0.4789], ["Si", 0.0, 0.6667, 0.4789], ["Si", 0.0, 0.1667, 0.4789], ["C", 0.1667, 0.6667, 0.4654], ["C", 0.3333, 0.0, 0.4654], ["C", 0.1667, 0.1667, 0.4654], ["C", 0.3333, 0.5, 0.4654], ["C", 0.5, 0.8333, 0.4654], ["C", 0.5, 0.3333, 0.4654], ["C", 0.6667, 0.6667, 0.4654], ["C", 0.8333, 0.0, 0.4654], ["C", 0.6667, 0.1667, 0.4654], ["C", 0.8333, 0.5, 0.4654], ["C", 0.0, 0.8333, 0.4654], ["C", 0.0, 0.3333, 0.4654], ["Si", 0.1667, 0.6667, 0.425], ["Si", 0.3333, 0.0, 0.425], ["Si", 0.1667, 0.1667, 0.425], ["Si", 0.3333, 0.5, 0.425], ["Si", 0.5, 0.8333, 0.425], ["Si", 0.5, 0.3333, 0.425], ["Si", 0.6667, 0.6667, 0.425], ["Si", 0.8333, 0.0, 0.425], ["Si", 0.6667, 0.1667, 0.425], ["Si", 0.8333, 0.5, 0.425], ["Si", 0.0, 0.8333, 0.425], ["Si", 0.0, 0.3333, 0.425], ["C", 1.0, 0.5, 0.4117], ["C", 0.1667, 0.8333, 0.4117], ["C", 0.0, 0.0, 0.4117], ["C", 0.1667, 0.3333, 0.4117], ["C", 0.3333, 0.6667, 0.4117], ["C", 0.3333, 0.1667, 0.4117], ["C", 0.5, 0.5, 0.4117], ["C", 0.6667, 0.8333, 0.4117], ["C", 0.5, 1.0, 0.4117], ["C", 0.6667, 0.3333, 0.4117], ["C", 0.8333, 0.6667, 0.4117], ["C", 0.8333, 0.1667, 0.4117], ["Si", 1.0, 0.5, 0.3711], ["Si", 0.1667, 0.8333, 0.3711], ["Si", 0.0, 0.0, 0.3711], ["Si", 0.1667, 0.3333, 0.3711], ["Si", 0.3333, 0.6667, 0.3711], ["Si", 0.3333, 0.1667, 0.3711], ["Si", 0.5, 0.5, 0.3711], ["Si", 0.6667, 0.8333, 0.3711], ["Si", 0.5, 1.0, 0.3711], ["Si", 0.6667, 0.3333, 0.3711], ["Si", 0.8333, 0.6667, 0.3711], ["Si", 0.8333, 0.1667, 0.3711], ["C", 0.1667, 0.6667, 0.3576], ["C", 0.3333, 0.0, 0.3576], ["C", 0.1667, 0.1667, 0.3576], ["C", 0.3333, 0.5, 0.3576], ["C", 0.5, 0.8333, 0.3576], ["C", 0.5, 0.3333, 0.3576], ["C", 0.6667, 0.6667, 0.3576], ["C", 0.8333, 0.0, 0.3576], ["C", 0.6667, 0.1667, 0.3576], ["C", 0.8333, 0.5, 0.3576], ["C", 0.0, 0.8333, 0.3576], ["C", 0.0, 0.3333, 0.3576], ["H", 0.1667, 0.6667, 0.3347], ["H", 0.3333, 0.0, 0.3347], ["H", 0.1667, 0.1667, 0.3347], ["H", 0.3333, 0.5, 0.3347], ["H", 0.5, 0.8333, 0.3347], ["H", 0.5, 0.3333, 0.3347], ["H", 0.6667, 0.6667, 0.3347], ["H", 0.8333, 0.0, 0.3347], ["H", 0.6667, 0.1667, 0.3347], ["H", 0.8333, 0.5, 0.3347], ["H", 0.0, 0.8333, 0.3347], ["H", 0.0, 0.3333, 0.3347], ["Si", 0.9974, 0.4992, 0.0], ["Si", 0.1651, 0.8302, 0.9986], ["Si", 0.9954, 0.9996, 0.0011], ["Si", 0.1602, 0.3272, 0.9996], ["Si", 0.3299, 0.6603, 0.9996], ["Si", 0.3353, 0.1667, 0.9993], ["Si", 0.5033, 0.504, 0.0003], ["Si", 0.6669, 0.8337, 0.0004], ["Si", 0.4961, 0.9925, 0.9981], ["Si", 0.6694, 0.3372, 0.9999], ["Si", 0.8303, 0.665, 0.0014], ["Si", 0.8286, 0.1665, 0.0018], ["C", 0.1655, 0.6651, 0.0131], ["C", 0.3316, 0.9977, 0.0125], ["C", 0.1658, 0.1641, 0.0132], ["C", 0.3303, 0.4949, 0.0128], ["C", 0.4968, 0.8284, 0.013], ["C", 0.5003, 0.3342, 0.0132], ["C", 0.667, 0.6681, 0.0144], ["C", 0.832, 0.0015, 0.0144], ["C", 0.6615, 0.1647, 0.0129], ["C", 0.834, 0.5009, 0.0142], ["C", 0.9987, 0.8331, 0.0126], ["C", 0.9976, 0.3329, 0.0136], ["Si", 0.1667, 0.6669, 0.0536], ["Si", 0.333, 0.9994, 0.0532], ["Si", 0.1669, 0.1663, 0.0538], ["Si", 0.3327, 0.4988, 0.0536], ["Si", 0.499, 0.8324, 0.0535], ["Si", 0.4999, 0.3332, 0.0537], ["Si", 0.6664, 0.6667, 0.0542], ["Si", 0.8331, 0.0002, 0.0543], ["Si", 0.665, 0.166, 0.0536], ["Si", 0.8334, 0.4999, 0.0542], ["Si", 0.0001, 0.8334, 0.0537], ["Si", 0.9999, 0.3336, 0.054], ["C", 0.1667, 0.5, 0.0673], ["C", 0.3333, 0.8333, 0.0673], ["C", 0.1667, 1.0, 0.0673], ["C", 0.3333, 0.3333, 0.0673], ["C", 0.5, 0.6667, 0.0673], ["C", 0.5, 0.1667, 0.0673], ["C", 0.6667, 0.5, 0.0673], ["C", 0.8333, 0.8333, 0.0673], ["C", 0.6667, 1.0, 0.0673], ["C", 0.8333, 0.3333, 0.0673], ["C", 0.0, 0.6667, 0.0673], ["C", 0.0, 0.1667, 0.0673], ["Si", 0.1667, 0.5, 0.1078], ["Si", 0.3333, 0.8333, 0.1078], ["Si", 0.1667, 1.0, 0.1078], ["Si", 0.3333, 0.3333, 0.1078], ["Si", 0.5, 0.6667, 0.1078], ["Si", 0.5, 0.1667, 0.1078], ["Si", 0.6667, 0.5, 0.1078], ["Si", 0.8333, 0.8333, 0.1078], ["Si", 0.6667, 1.0, 0.1078], ["Si", 0.8333, 0.3333, 0.1078], ["Si", 0.0, 0.6667, 0.1078], ["Si", 0.0, 0.1667, 0.1078], ["C", 0.1667, 0.6667, 0.1213], ["C", 0.3333, 0.0, 0.1213], ["C", 0.1667, 0.1667, 0.1213], ["C", 0.3333, 0.5, 0.1213], ["C", 0.5, 0.8333, 0.1213], ["C", 0.5, 0.3333, 0.1213], ["C", 0.6667, 0.6667, 0.1213], ["C", 0.8333, 0.0, 0.1213], ["C", 0.6667, 0.1667, 0.1213], ["C", 0.8333, 0.5, 0.1213], ["C", 0.0, 0.8333, 0.1213], ["C", 0.0, 0.3333, 0.1213], ["Si", 0.1667, 0.6667, 0.1617], ["Si", 0.3333, 0.0, 0.1617], ["Si", 0.1667, 0.1667, 0.1617], ["Si", 0.3333, 0.5, 0.1617], ["Si", 0.5, 0.8333, 0.1617], ["Si", 0.5, 0.3333, 0.1617], ["Si", 0.6667, 0.6667, 0.1617], ["Si", 0.8333, 0.0, 0.1617], ["Si", 0.6667, 0.1667, 0.1617], ["Si", 0.8333, 0.5, 0.1617], ["Si", 0.0, 0.8333, 0.1617], ["Si", 0.0, 0.3333, 0.1617], ["C", 1.0, 0.5, 0.1751], ["C", 0.1667, 0.8333, 0.1751], ["C", 0.0, 0.0, 0.1751], ["C", 0.1667, 0.3333, 0.1751], ["C", 0.3333, 0.6667, 0.1751], ["C", 0.3333, 0.1667, 0.1751], ["C", 0.5, 0.5, 0.1751], ["C", 0.6667, 0.8333, 0.1751], ["C", 0.5, 1.0, 0.1751], ["C", 0.6667, 0.3333, 0.1751], ["C", 0.8333, 0.6667, 0.1751], ["C", 0.8333, 0.1667, 0.1751], ["Si", 1.0, 0.5, 0.2156], ["Si", 0.1667, 0.8333, 0.2156], ["Si", 0.0, 0.0, 0.2156], ["Si", 0.1667, 0.3333, 0.2156], ["Si", 0.3333, 0.6667, 0.2156], ["Si", 0.3333, 0.1667, 0.2156], ["Si", 0.5, 0.5, 0.2156], ["Si", 0.6667, 0.8333, 0.2156], ["Si", 0.5, 1.0, 0.2156], ["Si", 0.6667, 0.3333, 0.2156], ["Si", 0.8333, 0.6667, 0.2156], ["Si", 0.8333, 0.1667, 0.2156], ["C", 0.1667, 0.6667, 0.2291], ["C", 0.3333, 0.0, 0.2291], ["C", 0.1667, 0.1667, 0.2291], ["C", 0.3333, 0.5, 0.2291], ["C", 0.5, 0.8333, 0.2291], ["C", 0.5, 0.3333, 0.2291], ["C", 0.6667, 0.6667, 0.2291], ["C", 0.8333, 0.0, 0.2291], ["C", 0.6667, 0.1667, 0.2291], ["C", 0.8333, 0.5, 0.2291], ["C", 0.0, 0.8333, 0.2291], ["C", 0.0, 0.3333, 0.2291], ["H", 0.1667, 0.6667, 0.2521], ["H", 0.3333, 0.0, 0.2521], ["H", 0.1667, 0.1667, 0.2521], ["H", 0.3333, 0.5, 0.2521], ["H", 0.5, 0.8333, 0.2521], ["H", 0.5, 0.3333, 0.2521], ["H", 0.6667, 0.6667, 0.2521], ["H", 0.8333, 0.0, 0.2521], ["H", 0.6667, 0.1667, 0.2521], ["H", 0.8333, 0.5, 0.2521], ["H", 0.0, 0.8333, 0.2521], ["H", 0.0, 0.3333, 0.2521], ["O", 0.1686, 0.3277, 0.6233], ["O", 0.2018, 0.7193, 0.7406], ["O", 0.2135, 0.9647, 0.7333], ["O", 0.1228, 0.466, 0.7808], ["N", 0.1773, 0.4317, 0.8538], ["In", 0.3855, 0.8249, 0.6459], ["O", 0.1784, 0.6851, 0.6727], ["O", 0.8429, 0.1775, 0.6222], ["O", 0.6373, 0.6167, 0.7305], ["O", 0.0098, 0.2732, 0.913], ["O", 0.6222, 0.3808, 0.857], ["In", 0.9802, 0.6573, 0.9374], ["N", 0.3429, 0.1686, 0.6239], ["O", 0.5229, 0.6034, 0.8528], ["In", 0.4748, 0.192, 0.7125], ["O", 0.3165, 0.2609, 0.7866], ["Ti", 0.5013, 0.1599, 0.6458], ["In", 0.1025, 0.8981, 0.8662], ["In", 0.6865, 0.7797, 0.9277], ["O", 0.5647, 0.1337, 0.897], ["In", 0.1691, 0.5002, 0.6516], ["O", 0.973, 0.3128, 0.6669], ["O", 0.5105, 0.3439, 0.9136], ["O", 0.5476, 0.1085, 0.8026], ["N", 0.6667, 0.471, 0.7865], ["O", 0.9926, 0.4987, 0.9648], ["O", 0.3187, 0.6402, 0.9645], ["O", 0.1673, 0.8489, 0.6221], ["In", 0.7196, 0.6101, 0.8676], ["Ti", 0.9617, 0.1328, 0.6496], ["O", 0.8296, 0.1709, 0.9661], ["N", 0.888, 0.7722, 0.8434], ["Ti", 0.9471, 0.1434, 0.9444], ["In", 0.6583, 0.0039, 0.8843], ["O", 0.3402, 0.3032, 0.8689], ["Ti", 0.9562, 0.9322, 0.6925], ["In", 0.6646, 0.0101, 0.6977], ["O", 0.369, 0.0945, 0.8508], ["O", 0.354, 0.2814, 0.7285], ["In", 0.1614, 0.1062, 0.7578], ["O", 0.0945, 0.8851, 0.6755], ["O", 0.5199, 0.5078, 0.6206], ["N", 0.1433, 0.6485, 0.911], ["In", 0.6823, 0.3268, 0.8161], ["Ti", 0.0509, 0.7888, 0.7482], ["O", 0.8204, 0.6545, 0.966], ["O", 0.907, 0.6345, 0.7246], ["O", 0.1238, 0.0257, 0.9016], ["O", 0.3764, 0.9955, 0.6686], ["Ti", 0.658, 0.4952, 0.9434], ["In", 0.2882, 0.2121, 0.828], ["In", 0.4882, 0.4399, 0.7621], ["In", 0.3415, 0.3534, 0.9426], ["In", 0.1164, 0.5856, 0.8677], ["O", 0.9906, 0.6443, 0.7756], ["In", 0.6359, 0.0324, 0.7711], ["N", 0.344, 0.1734, 0.9616], ["O", 0.8336, 0.0006, 0.9124], ["O", 0.6672, 0.3123, 0.6222], ["In", 0.2975, 0.8528, 0.7055], ["O", 0.4752, 0.8057, 0.6874], ["N", 0.6846, 0.3592, 0.9631], ["In", 0.3836, 0.9256, 0.826], ["N", 0.837, 0.0023, 0.6765], ["N", 0.1601, 0.8201, 0.961], ["In", 0.4638, 0.6182, 0.7057], ["N", 0.3327, 0.6451, 0.6236], ["O", 0.0499, 0.9155, 0.7826], ["N", 0.7711, 0.6431, 0.9116], ["In", 0.7452, 0.8017, 0.7552], ["In", 0.5393, 0.1694, 0.9427], ["In", 0.5401, 0.7512, 0.8209], ["O", 0.664, 0.8436, 0.6217], ["O", 0.3223, 0.4849, 0.9107], ["In", 0.015, 0.1345, 0.8826], ["O", 0.6864, 0.8509, 0.9666], ["Ti", 0.3458, 0.4757, 0.8726], ["O", 0.8338, 0.7429, 0.6791], ["O", 0.674, 0.9287, 0.737], ["N", 0.2822, 0.4474, 0.6837], ["In", 0.3585, 0.8073, 0.9362], ["O", 0.5326, 0.8966, 0.8494], ["N", 0.3871, 0.7726, 0.7941], ["O", 0.5033, 0.0121, 0.6201], ["O", 0.9899, 0.0082, 0.9647], ["O", 0.4728, 0.2702, 0.6725], ["N", 0.8166, 0.257, 0.7655], ["Ti", 0.2728, 0.6377, 0.7671], ["Ti", 0.7412, 0.5522, 0.6998], ["Ti", 0.4901, 0.2424, 0.8795], ["N", 0.0658, 0.2166, 0.7351], ["In", 0.8107, 0.4493, 0.7569], ["O", 0.3852, 0.569, 0.7498], ["In", 0.3707, 0.3676, 0.6499], ["O", 0.5061, 0.0302, 0.725], ["N", 0.717, 0.8817, 0.794], ["In", 0.1393, 0.4764, 0.9366], ["Ti", 0.1683, 0.0215, 0.6449], ["O", 0.5784, 0.5489, 0.6776], ["N", 0.1258, 0.1353, 0.6746], ["O", 0.8485, 0.1158, 0.856], ["O", 0.0002, 0.1749, 0.7986], ["In", 0.9782, 0.3072, 0.8302], ["In", 0.9999, 0.6846, 0.652], ["O", 0.6723, 0.1795, 0.6701], ["Ti", 0.1991, 0.2746, 0.7051], ["N", 0.524, 0.5205, 0.9633], ["In", 0.9115, 0.9499, 0.8159], ["N", 0.1381, 0.3069, 0.9623], ["O", 0.0865, 0.0717, 0.8447], ["Ti", 0.8233, 0.328, 0.6507], ["O", 0.8283, 0.4858, 0.6705], ["N", 0.8989, 0.449, 0.8356], ["O", 0.5276, 0.8156, 0.9088], ["N", 0.4985, 0.9822, 0.9616], ["N", 0.0138, 0.0127, 0.6243], ["O", 0.6645, 0.3822, 0.7211], ["In", 0.1633, 0.9987, 0.9439], ["O", 0.9402, 0.8886, 0.7316], ["In", 0.6834, 0.6949, 0.6444], ["In", 0.9732, 0.6625, 0.8183], ["Ti", 0.0014, 0.2823, 0.767], ["O", 0.8417, 0.6722, 0.6215], ["O", 0.9878, 0.4968, 0.6234], ["N", 0.1729, 0.7769, 0.8432]]}, "definitions": "The barrier for holes is the channel's valence edge less the insulator's, and that for electrons is the insulator's conduction edge less the channel's. By our own rule, the glass's valence edge passes over one filled level for every 20 anions, which in oxides usually puts it 0.2 to 0.7 eV under the highest, and with nitrogen can put it further. Its conduction edge passes over up to as many empty levels that are spread over fewer than ten atoms.", "notes_on_the_results": {"known_limit": "Against 12 measured cases on GaN and SiC, ten of this method's conduction edges were within about 0.8 eV, as often high as low. MgO's was about 3 eV too low, and that of an oxide of Al and Ti 1.5 eV too high. So a change in the barrier for electrons between insulators was no better than predicting none. "}, "run_times": ["r²SCAN and HSE06 on the channel's crystal (8 atoms): 8 s on 16 vCPUs (Intel Xeon).", "melt, quench and vibrations of the glass with PET-MAD, 6 runs (112 atoms): 2,014 to 2,406 s each on 4 vCPUs (AMD EPYC).", "r²SCAN relaxation of the glass in the DFT code, 6 runs (112 atoms): 240 to 973 s each on 16 vCPUs (AMD EPYC, Intel Xeon).", "levels of the glass in the DFT code, once with HSE06 and twice with dielectric-dependent PBE0, 6 runs (112 atoms): 362 to 804 s each on 16 vCPUs (AMD EPYC, Intel Xeon).", "melt and quench of the insulator on the channel with PET-MAD, 10 runs (293 atoms): 785 to 4,073 s each on 16 vCPUs (AMD EPYC, Intel Xeon).", "r²SCAN relaxation of the stack in the DFT code, 10 runs (389 atoms): 314 to 1,133 s each on 16 vCPUs (AMD EPYC, Intel Xeon)."]}